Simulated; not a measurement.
{"formula": "Ti2NbAuC", "space_group": "P4/mmm", "property": "magnetic ground state among collinear orders", "method": {"name": "r²SCAN", "program": "dft", "known_error": "On metals with no moment on V to Ni or in an f shell in our tests, it told rightly whether a magnet has a net moment or is an antiferromagnet in 4 of 7, gave moments to 7 of 18 that have no magnetic order, and made weak magnets' moments several times too large. Its competing phases and elements may have used any of our builds. Put on one zero, their energies agreed within 0.13 meV per atom in nine of ten, but about one magnetic run in fifty ended in another state."}, "notes": ["The moments are spins alone, and a site's is that within a sphere whose radius is about 0.4 of its atom's shortest bond.", "The values with spin–orbit coupling rest on a further run, with no atom moved and the spins started along c. All the others leave it out.", "The polarisation is averaged over about 0.1 eV."], "caution": "Some of these results are doubtful; see the notes after them.", "values": {"magnetic_order": "ferromagnetic", "kind_of_order_is_decided_in_this_method": true, "net_moment_μB_per_formula_unit": 0.99, "magnetisation_T": 0.15, "site_moments_μB": {"Ti": 0.19, "Nb": 0.19, "Au": 0.04, "C": -0.03}, "spin_polarisation_at_fermi_level_percent": 59, "with_spin_orbit": {"sizes_of_spin_moments_μB": {"Ti": 0.2, "Nb": 0.18}, "net_spin_moment_μB_per_formula_unit": 0.99}, "without_it_on_the_same_k_points": {"sizes_of_spin_moments_μB": {"Ti": 0.19, "Nb": 0.18}, "net_spin_moment_μB_per_formula_unit": 0.97}, "list_of_orders": [{"order": "parallel spins", "energy_meV_per_magnetic_atom": 0}, {"order": "no moments", "energy_meV_per_magnetic_atom": 8.0}]}, "structure": {"cell": {"a": 4.184, "c": 4.262}, "sites": [["Ti", "2e", 0, 0.5, 0.5], ["Nb", "1a", 0, 0, 0], ["Au", "1c", 0.5, 0.5, 0], ["C", "1b", 0, 0, 0.5]], "relaxed_in": "r²SCAN", "starting_structure": "a calculated one from the Alexandria database"}, "ground_state": {"method": "r²SCAN", "program": "dft", "energy_above_hull_meV_per_atom": 75}, "notes_on_the_results": {"notes": ["By their coarse meshes of k-points, the list's energies can be several meV off.", "DFT often gives a metal weak moments that the real one lacks, so this one's may not be real.", "This is the lowest state found from seven collinear starts. The list's distances and energies, per Ti or Nb atom, are from rougher runs with fewer k-points, on the structure relaxed from parallel spins. With the two compared states relaxed and with the full k-points, the best other state lies 7.7 meV per Ti or Nb atom higher."]}}